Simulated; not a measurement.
{"material": "amorphous Si₈₆Ca₁₄ oxynitride with 25% N", "nominal_atomic_percent": {"Ca": 5.28, "N": 15.58, "O": 46.73, "Si": 32.41}, "how_its_cells_were_made": "The learned potential PET-MAD-S 1.6 cooled 6 melts of about 102 atoms (starting temperature 3700 to 4200 K) at 82 to 93 K/ps, with its pressure corrected to DFT's, to 45% of their starting temperature, and then to 300 K in a few ps. VASP, in r²SCAN+rVV10 without spin, then relaxed each glass's atoms and volume at 0 K. Springs kept the hot anions from pairing. So fast a quench leaves more disorder than a real glass has, and the composition may really crystallise or unmix.", "cell": "Number 3 of 6. One cell's values scatter about the glass's.", "atoms_in_the_cell": {"Ca": 5, "N": 16, "O": 47, "Si": 33}, "structure": {"method": "A learned potential's quench, last relaxed in r²SCAN+rVV10 by our DFT code.", "cubic_cell_side_angstrom": 11.099, "positions_angstrom": {"Ca": [[2.63, 0.67, 3.19], [4.28, 7.7, 3.28], [5.63, 8.49, 6.28], [2.65, 6.25, 6.36], [11.0, 0.52, 5.02]], "N": [[7.91, 9.85, 2.07], [0.72, 2.26, 1.43], [7.67, 2.74, 2.67], [7.54, 3.11, 10.98], [7.71, 8.94, 6.95], [1.14, 2.46, 4.16], [2.82, 3.97, 5.83], [6.61, 0.87, 0.93], [6.38, 6.87, 2.4], [0.5, 2.76, 7.01], [3.16, 1.57, 0.5], [5.12, 1.05, 3.23], [7.31, 5.06, 4.29], [9.3, 1.15, 1.08], [8.97, 7.98, 9.28], [4.43, 9.82, 4.65]], "O": [[6.5, 4.32, 9.01], [10.94, 6.18, 10.61], [3.95, 1.32, 5.43], [7.95, 2.45, 5.41], [8.19, 10.33, 10.57], [2.83, 3.68, 2.21], [6.52, 0.22, 5.5], [6.92, 1.42, 7.72], [2.45, 9.09, 0.28], [1.24, 2.16, 9.63], [2.59, 7.94, 4.82], [6.17, 4.87, 6.67], [9.03, 10.1, 4.58], [10.34, 8.79, 6.27], [2.74, 6.68, 10.16], [10.54, 3.92, 9.33], [6.63, 6.9, 8.15], [4.64, 2.68, 7.38], [3.6, 4.25, 10.8], [0.76, 0.12, 0.13], [8.05, 7.81, 4.12], [8.57, 5.45, 10.22], [9.68, 3.91, 4.12], [9.55, 8.24, 0.51], [0.38, 8.78, 9.91], [1.94, 4.52, 8.75], [5.18, 3.61, 4.78], [4.49, 7.59, 0.77], [4.17, 8.82, 9.43], [3.3, 9.16, 7.02], [9.18, 6.01, 2.66], [9.0, 0.25, 6.59], [0.57, 4.84, 2.84], [4.99, 6.46, 5.07], [5.29, 2.93, 1.19], [4.28, 5.62, 8.44], [10.64, 6.37, 4.82], [6.12, 5.59, 0.05], [4.63, 0.03, 8.08], [6.82, 8.1, 10.99], [9.11, 6.57, 6.98], [1.82, 10.57, 5.11], [9.78, 3.94, 0.83], [2.2, 10.5, 9.14], [0.71, 6.75, 7.16], [5.32, 1.89, 9.73], [0.17, 11.04, 2.8]], "Si": [[5.36, 1.5, 8.17], [8.65, 2.77, 1.16], [5.07, 0.3, 4.69], [5.83, 5.08, 5.12], [1.27, 3.35, 2.71], [10.32, 5.33, 3.62], [1.41, 3.12, 5.7], [3.63, 3.11, 0.89], [3.48, 8.02, 10.68], [8.26, 8.72, 10.67], [6.19, 2.1, 11.01], [6.06, 7.02, 0.82], [10.35, 7.66, 10.28], [3.55, 9.96, 8.42], [3.13, 5.2, 9.58], [8.03, 11.05, 0.93], [1.6, 1.69, 0.02], [1.4, 9.89, 10.42], [5.87, 5.46, 8.09], [7.2, 4.66, 10.4], [6.2, 1.82, 2.34], [10.03, 4.82, 10.55], [10.53, 7.1, 6.33], [0.78, 3.33, 8.57], [4.11, 2.92, 5.83], [8.35, 9.23, 3.44], [8.15, 7.58, 7.85], [7.62, 1.13, 6.3], [7.69, 6.4, 3.28], [8.1, 3.52, 4.16], [10.88, 0.84, 1.58], [2.9, 9.42, 5.35], [8.97, 9.69, 6.22]]}}, "density": {"method": "The volume that VASP's r²SCAN+rVV10 gave after the learned potential's quench.", "known_error": "It was 4% from the measured density (root mean square) in 45 oxide glasses and dense films.", "g_per_cm3": 2.55}, "thermal_conductivity": {"method": "Calculated by the harmonic theory of Allen and Feldman, in r²SCAN+rVV10 without spin, by our plane-wave PAW DFT code. That relaxed the cell's atoms again at its volume, to 0.003 eV/Å, and found its force constants by perturbation theory, at 500 eV and Γ. They were interpolated to 4×4×4 wavevectors, with the long-ranged forces of the Born charges. A mode's diffusivity sums its couplings to the others by the heat flux, and we gave that sum's delta function a Gaussian's standard deviation of 1.5 meV, which is four spacings of the lower half of the modes. The modes have Bose–Einstein statistics, and the structure is frozen at every temperature. Anharmonicity, the long free paths of sound waves, any electrons' heat and a film's interfaces are left out.", "known_error": "It usually reads low, and it failed its check on films. For about 55 bulk oxide glasses at room temperature, it gave a median 0.8 of the measured value, and 0.65 to 1.1 for eight in ten. About a quarter of those were measured as diffusivities, which we multiplied by our own heat capacities. For 19 oxide and nitride films the median was 0.8 too, but that range was 0.5 to 1.6, and it predicted the changes between one laboratory's films no better than assuming none. In–Zn and In–Ga–Zn oxides read 0.45 to 0.75, and no oxide of Hf or Zr could be checked. Other temperatures are nearly unchecked, and the cold values can be much lower still, as Si₃N₄'s was at 100 K.", "at_300_k_w_per_m_k": 0.919, "along_x_y_and_z_at_300_k_w_per_m_k": [0.86, 0.979, 0.918], "by_temperature_w_per_m_k": {"100 K": 0.435, "150 K": 0.622, "200 K": 0.753, "250 K": 0.848, "300 K": 0.919, "400 K": 1.02, "500 K": 1.08, "600 K": 1.11}}, "dielectric_response": {"method": "Perturbation theory in r²SCAN+rVV10 by our DFT code, on a shifted 2×2×2 mesh, with the ions' part from the harmonic modes at Γ. One soft mode can dominate that part in a cell.", "known_error": "These weren't themselves checked against measurements. In 356 oxide cells both constants were a median 2% above those of a method in VASP, whose static constant erred by about 25% against measured oxides. That one was 1.6 to 1.8 times too high for five of nine films with much La or Zr, and only 0.4 to 0.6 of the four highest measured constants, those of Nb₂O₅, SrTa₂O₆, LaLuO₃ and a bismuth borate.", "electronic_dielectric_constant": 2.71, "static_dielectric_constant": 6.09, "mean_born_charges_e": {"Ca": 2.32, "N": -2.05, "O": -1.76, "Si": 3.15}}, "run_times": ["r²SCAN+rVV10 relaxation, perturbation theory with a field and Allen–Feldman sums in our DFT code (101 atoms): 430 s on 16 vCPUs (AMD EPYC)."]}